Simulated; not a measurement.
{"film": "amorphous In–Ga–Zn oxide (In:Ga:Zn = 1:3:6)", "defect": "an oxygen vacancy", "method": "Plane-wave PAW DFT in VASP 6.6.1, with the potentials In_d, Ga_d_GW, Zn, O and H, at 450 eV, in a periodic amorphous cell of about 72 metal atoms, made self-consistent at the one k-point (¼, ¼, ¼). Each run begins with a rough one in PBEsol, which in a charged cell gives a BRMIX warning, as it starts from neutral atoms. Every run is a single point at a structure that r²SCAN relaxed in our DFT code, in a cell that a learned potential had quenched. A defect's structure is a minimum from a search about one site. It needn't be the lowest there, nor its charge the stable one. The cell has one defect for about 100 O, and a uniform background cancels any charge. Its O are matched to the perfect film's by the least movement, which also names any vacant site, and a distance from the defect is from the nearest of that site and its H. r²SCAN and LAK are meta-GGAs, and HSE06 is a screened hybrid. A hyperfine coupling, as ESR or ENDOR sees it, is between the cell's one unpaired electron and a nucleus, with the atoms at rest, scalar relativity and no spin–orbit coupling. It has an isotropic (Fermi contact) part and a dipolar one, and its principal values include both. The core's polarisation is included for O, and left out for the metals. The nuclear g-factors are 5.586 for ¹H, −0.758 for ¹⁷O, 1.231 for ¹¹⁵In, 1.344 for ⁶⁹Ga and 0.350 for ⁶⁷Zn, from PySCF's table. An atom's spin is that within its own sphere, so the atoms' spins add up to less than one, and H's small sphere holds only about 37% of a neutral H atom's. The spread is the share of the atoms over which the spin lies, by the participation ratio of their spins' sizes. The pattern's standard deviation is that in field of all the ESR lines together, resolved splittings included, from the couplings of all the cell's In, Ga and H, taken as those isotopes, over all directions, at a g of 2 and in a much greater field. It isn't one line's width, and where one nucleus gives most of it, ESR may see separate lines. In, Ga and Zn count as bonded to O within 2.65, 2.35 and 2.5 Å, and to H within 2.45, 2.2 and 2.25, and H to O within 1.3.", "film's_making": "The film is modelled by 8 cubic, periodic and stoichiometric cells of 154 atoms, with no surface and no hydrogen of their own. A learned potential cooled each from a melt, at 10 K/ps from 1,900 to 700 K, at no pressure. r²SCAN relaxed the cells to zero pressure, though a cube keeps a shear stress of about 1 GPa, and aged them: it put a vacancy (neutral, and +2) or a proton at each O, or a hydride beside each metal atom, relaxed, undid that and relaxed again, and kept any form that was over 0.04 eV lower with no O–O or metal–metal bond. A wider search can still find lower ones. A sputtered or ALD film isn't made so, and its structure may differ.", "known_errors": "Such a form is almost never the stable one, and many sites have none. Of about 2,100, 99% lay over the mean of the two neighbouring charges in HSE06, and a neutral H atom by 1.7 to 3.2 eV. In eight small radicals in r²SCAN, each element's largest principal values were on average within 3% of those of PySCF with all electrons. In another, whose spin lies in a p orbital of O, r²SCAN's isotropic part there was 50% too large, and HSE06's 4%. At a Zn with spin in its d shell, the core's term that is left out can exceed the isotropic coupling. In six defects' cells in r²SCAN, four k-points moved the largest isotropic coupling by at most 3%, though in three the gap closed, so a larger cell, which wasn't tried, might not hold the electron so. LAK's and HSE06's values are at r²SCAN's structure, and would differ at their own. No second code has repeated a film.", "lab_check": "Against the largest principal values at ten nuclei, of interstitial Zn in ZnSe, H in CaF₂, muonium in MgO and the radicals ZnH, GaO and InO, HSE06's median miss was 5%, with eight within 30%, which passes our bars of 15% and three quarters. r²SCAN's was 5%, and LAK's 6%. But the only Ga and In among them, in GaO and InO, were 46 and 68% too small in HSE06, 30 and 44% in r²SCAN, and 10 and 12% in LAK. We found no measured coupling of a vacancy, or in a film.", "series": "Hyperfine couplings: oxygen vacancies in amorphous In–Ga–Zn oxide (In:Ga:Zn = 1:3:6)", "cell": {"name": "cell 2, site 127, from a later search", "atoms_with_no_defect": "In7 Ga21 Zn42 O84", "side_Å": 12.38, "film's_density_g/cm³": 5.44}, "charge": "+1", "metals_about_the_vacant_site_in_the_perfect_film": "GaZn3", "atoms_within_4_Å_of_the_defect_or_described_below,_by_their_numbers_in_this_cell,_xyz_in_Å": "the vacant site: 0.00 0.00 0.00; Zn 43: 1.53 0.66 -0.09; Zn 38: -1.24 0.97 -0.58; O 119: -1.89 -0.30 1.20; Zn 32: -1.33 -1.71 -1.33; O 109: 0.16 1.26 2.47; Ga 27: -0.80 -0.27 2.65; O 78: -0.62 1.24 -2.57; O 130: 0.34 -1.72 2.39; O 75: -2.58 -0.21 -1.54; Zn 66: 0.63 -2.91 0.84; O 133: 2.97 -0.19 0.82; O 152: 0.10 -1.91 -2.53; O 85: 2.20 1.76 -1.51; O 105: -1.95 2.59 0.24; O 89: -1.15 -3.14 -0.08; Zn 40: -0.55 2.94 1.74; Zn 50: 2.04 -1.87 -2.18; O 137: 2.07 -2.85 -0.43; Zn 58: 0.14 -0.25 -3.60; O 84: 0.97 3.72 0.46; Ga 22: -3.69 -0.38 1.28; In 3: 1.79 3.78 -1.47", "electrons": "one more than O²⁻, OH⁻, H⁻ and H₂ need", "spin's_spread": {"r²SCAN": 0.055, "LAK": 0.052, "HSE06": 0.045}, "atom_with_the_most_spin_in_its_sphere": {"r²SCAN": "Zn 43", "LAK": "Zn 43", "HSE06": "Zn 43"}, "nuclei,_which_are_any_H_and_the_atoms_with_the_most_spin_or_contact_density": [{"nucleus": "⁶⁷Zn of atom 43", "neighbours": "O at 1.90 and 1.92 Å; nearest metal Zn at 2.83 Å", "from_the_defect_Å": 1.67, "in_the_perfect_film": "O at 1.91, 1.96, 2.01 and 2.11 Å; nearest metal Ga at 2.90 Å", "moved_from_there_Å": 0.46, "spin_in_s,_p_and_d": {"r²SCAN": "0.098 0.061 0.003", "LAK": "0.103 0.065 0.002", "HSE06": "0.103 0.062 0.004"}, "isotropic_coupling_MHz": {"r²SCAN": 448, "LAK": 451, "HSE06": 459}, "principal_values_MHz": {"r²SCAN": [437, 441, 466], "LAK": [440, 443, 471], "HSE06": [448, 451, 479]}}, {"nucleus": "⁶⁷Zn of atom 38", "neighbours": "O at 1.95, 2.04, 2.10 and 2.28 Å; nearest metal Zn at 2.78 Å", "from_the_defect_Å": 1.68, "in_the_perfect_film": "O at 1.92, 1.96, 1.98 and 2.02 Å; nearest metal Zn at 2.74 Å", "moved_from_there_Å": 0.4, "spin_in_s,_p_and_d": {"r²SCAN": "0.046 0.040 0.009", "LAK": "0.046 0.041 0.009", "HSE06": "0.051 0.042 0.008"}, "isotropic_coupling_MHz": {"r²SCAN": 209, "LAK": 199, "HSE06": 221}, "principal_values_MHz": {"r²SCAN": [200, 203, 225], "LAK": [189, 192, 216], "HSE06": [211, 214, 237]}}, {"nucleus": "¹⁷O of atom 85", "neighbours_(and_how_many_O_each_metal_has)": "Ga at 1.82 Å (4 O), Zn at 1.92 Å (2 O), In at 2.07 Å (5 O)", "from_the_defect_Å": 3.2, "in_the_perfect_film": "Ga at 1.78 Å (4 O), Zn at 1.91 Å (4 O), In at 2.08 Å (6 O)", "moved_from_there_Å": 0.26, "spin_in_s,_p_and_d": {"r²SCAN": "0.005 0.038 0.000", "LAK": "0.005 0.041 0.000", "HSE06": "0.006 0.036 0.000"}, "isotropic_coupling_MHz": {"r²SCAN": -48.5, "LAK": -49.7, "HSE06": -50.2}, "principal_values_MHz": {"r²SCAN": [-40.7, -41.1, -63.8], "LAK": [-41.9, -42.2, -65.1], "HSE06": [-42.6, -43.0, -65.0]}}, {"nucleus": "¹⁷O of atom 78", "neighbours_(and_how_many_O_each_metal_has)": "Ga at 1.83 Å (4 O), Zn at 1.97 Å (4 O), Zn at 2.10 Å (4 O), Zn at 2.25 Å (5 O)", "from_the_defect_Å": 2.92, "in_the_perfect_film": "Ga at 1.82 Å (4 O), Zn at 1.96 Å (4 O), Zn at 1.97 Å (4 O), Zn at 2.25 Å (5 O)", "moved_from_there_Å": 0.18, "spin_in_s,_p_and_d": {"r²SCAN": "0.006 0.035 0.000", "LAK": "0.006 0.037 0.000", "HSE06": "0.006 0.032 0.000"}, "isotropic_coupling_MHz": {"r²SCAN": -51.9, "LAK": -52.8, "HSE06": -53.7}, "principal_values_MHz": {"r²SCAN": [-45.1, -45.2, -65.4], "LAK": [-46.0, -46.2, -66.3], "HSE06": [-47.2, -47.2, -66.8]}}, {"nucleus": "⁶⁹Ga of atom 22", "neighbours": "O at 1.80, 1.83, 1.86 and 1.93 Å; nearest metal Zn at 3.02 Å", "from_the_defect_Å": 3.93, "in_the_perfect_film": "O at 1.78, 1.81, 1.87 and 1.92 Å; nearest metal Zn at 2.84 Å", "moved_from_there_Å": 0.16, "spin_in_s,_p_and_d": {"r²SCAN": "0.002 0.002 0.001", "LAK": "0.002 0.002 0.001", "HSE06": "0.002 0.001 0.001"}, "isotropic_coupling_MHz": {"r²SCAN": 47.6, "LAK": 43.1, "HSE06": 41.8}, "principal_values_MHz": {"r²SCAN": [46.2, 46.4, 50.3], "LAK": [41.5, 41.7, 46.1], "HSE06": [40.3, 40.6, 44.4]}}, {"nucleus": "¹¹⁵In of atom 3", "neighbours": "O at 2.07, 2.10, 2.21, 2.21 and 2.21 Å; nearest metal Ga at 3.01 Å", "from_the_defect_Å": 4.43, "in_the_perfect_film": "O at 2.08, 2.20, 2.23, 2.23, 2.24 and 2.31 Å; nearest metal Zn at 2.96 Å", "moved_from_there_Å": 0.26, "spin_in_s,_p_and_d": {"r²SCAN": "0.001 -0.001 0.000", "LAK": "0.001 -0.001 0.000", "HSE06": "0.001 0.000 0.000"}, "isotropic_coupling_MHz": {"r²SCAN": 33.1, "LAK": 19.4, "HSE06": 27.7}, "principal_values_MHz": {"r²SCAN": [32.4, 33.0, 33.8], "LAK": [18.7, 19.4, 20.2], "HSE06": [27.1, 27.5, 28.5]}}], "ESR_pattern's_standard_deviation_mT": {"whole": {"r²SCAN": 5.8, "LAK": 4.1, "HSE06": 4.5}, "without_the_nucleus_that_adds_most": {"r²SCAN": 4.7, "LAK": 3.6, "HSE06": 3.5}}, "run_times": ["r²SCAN single point with spin, and hyperfine couplings, in VASP (153 atoms): 1,571 s on 16 vCPUs (Intel Xeon).", "LAK single point with spin, and hyperfine couplings, in VASP (153 atoms): 1,673 s on 16 vCPUs (AMD EPYC).", "HSE06 single point with spin, and hyperfine couplings, in VASP (153 atoms): 3,496 s on 32 vCPUs (AMD EPYC)."]}